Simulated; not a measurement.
{"formula": "TiBrCl", "space_group": "Pmn2_1", "property": "altermagnetism and spin splitting", "method": {"name": "r²SCAN+U+rVV10 (U = 1.4 eV on Ti)", "program": "dft", "known_error": "Its classing of a given order agreed with a second analysis for all 137 antiferromagnets in our tests, so it is as sure as the calculated order and structure."}, "notes": ["These values belong to the calculated collinear order, which may well not be the real one, and another order would have others.", "The remaining notes are on the crystal's structure and ground state.", "In our tests on five chlorides and bromides, the gap in r²SCAN with a U was up to 1.5 eV too narrow.", "r²SCAN+U+rVV10 can choose the wrong magnetic order, or give one to a crystal that really has none."], "caution": "Some of these results are doubtful; see the notes after them.", "values": {"is_altermagnet": false, "largest_spin_moment_within_a_sphere_μB": 1.56, "best_other_order_less_best_altermagnet_meV_per_magnetic_atom": -0.5}, "structure": {"cell": {"a": 3.793, "b": 6.575, "c": 12.294}, "sites": [["Ti", "2a", 0, -0.0985, -0.0014], ["Ti", "2a", 0, 0.5981, 0.5], ["Br", "2a", 0, 0.2663, 0.3709], ["Br", "2a", 0, 0.9332, 0.6269], ["Cl", "2a", 0, 0.2345, 0.89], ["Cl", "2a", 0, 0.5715, 0.1092]], "relaxed_in": "r²SCAN+U+rVV10 (U = 1.4 eV on Ti)", "starting_structure": "a calculated one from the Open Quantum Materials Database"}, "ground_state": {"method": "r²SCAN+U+rVV10", "program": "dft", "energy_above_hull_meV_per_atom": 6, "magnetic_order": "antiferromagnetic"}, "notes_on_the_results": {"notes": ["In the calculated order, spins are opposed in all of the Ti1–Ti1 pairs at 3.79 Å and in all of the Ti2–Ti2 pairs at 3.79 Å. An element's sites are numbered as they come in the structure. The real crystal's pattern can be another.", "It isn't an altermagnet, since a translation takes one spin's atoms to the other's, which makes the two spins' bands the same at every k-point. Of the orders that were searched, the best altermagnet lies within 0.5 meV per Ti of it, which is too close to rank. That compares the best order of each sort on the structure and k-points of the search's rougher runs, and so leaves out what each gains by relaxing. The two oppose about the same shares of the near pairs of spins, so a list of orders by those shares may show them as one.", "The remaining notes are on the crystal's structure and ground state.", "The crystal's relaxation moved far from the starting structure."]}}